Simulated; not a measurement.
{"formula": "CaB5O7F3", "space_group": "Cmc2_1", "property": "relaxed structure and formation energy", "method": {"name": "r²SCAN", "program": "dft", "known_error": "On oxides and halides in our tests, it missed measured formation enthalpies by 0.07 eV per atom and volumes by 1% on average. Its competing phases and elements may have used any of our builds. Put on one zero, their energies agreed within 0.13 meV per atom in nine of ten, but about one magnetic run in fifty ended in another state."}, "notes": ["The hull is built from a list of measured and predicted phases of these elements, in the same method. Most of those were relaxed by a learned potential and then loosely by DFT, which in a few left the potential's cell as it was.", "A label such as B1 counts that element's sites, in the structure's order.", "The formation energy is relative to fcc Ca, α-rhombohedral B, O₂ molecules and F₂ molecules.", "Our list of phases has no other structure of this formula, so none was compared.", "The gap in r²SCAN is typically 20 to 30% too narrow, by our tests."], "values": {"formation_energy_eV_per_atom": -2.943, "energy_above_hull_meV_per_atom": 0, "cohesive_energy_eV_per_atom": 6.42, "band_gap_eV": 7.56, "gap_is_direct": true, "least_direct_gap_eV": 7.56, "density_g_per_cm3": 2.65, "volume_Å3_per_atom": 10.3, "magnetic_order": "none", "dimensions_of_bonding": 3, "is_polar": true, "nearest_neighbours_Å": {"B–O": 1.36, "B–F": 1.43, "Ca–F": 2.28}, "neighbours": {"Ca": "3 F (1 at 2.28 and 2 at 2.42 Å) and 6 O (2 at 2.49, 2 at 2.53 and 2 at 2.58 Å)", "B1 and B2": "1 F at 1.43 Å and 3 O at 1.43 to 1.52 Å", "B3": "3 O (2 at 1.36 and 1 at 1.37 Å)", "O1": "3 B (1 at 1.51 and 2 at 1.52 Å)", "O2, O3 and O4": "2 B at 1.36 to 1.45 Å (121 to 126° apart) and 1 Ca at 2.49 to 2.58 Å", "F1 and F2": "1 B at 1.43 Å and 1 Ca at 2.28 to 2.42 Å"}, "lowest_mixture_of_other_formulas": [{"formula": "CaB4O6F2", "space_group": "P-1", "share_of_atoms": 0.677, "formation_energy_eV_per_atom": -2.948, "structure_is_from": "OQMD"}, {"formula": "B2O3", "space_group": "P3_121", "share_of_atoms": 0.208, "formation_energy_eV_per_atom": -2.544, "structure_is_from": "the Materials Project"}, {"formula": "Ca(BF4)2", "space_group": "Pbca", "share_of_atoms": 0.115, "formation_energy_eV_per_atom": -3.461}], "energy_above_that_mixture_meV_per_atom": -21}, "structure": {"cell": {"a": 9.895, "b": 8.38, "c": 7.947}, "sites": [["Ca", "4a", 0, 0.2393, 0], ["B", "4a", 0, 0.1726, 0.3772], ["B", "8b", 0.1338, 0.3618, 0.5769], ["B", "8b", 0.2362, 0.2328, 0.3245], ["O", "4a", 0, 0.3119, 0.4978], ["O", "8b", 0.1158, 0.1748, 0.2691], ["O", "8b", 0.1441, 0.2936, 0.7436], ["O", "8b", 0.2449, 0.3172, 0.4703], ["F", "4a", 0, 0.0317, 0.4782], ["F", "8b", 0.1304, 0.4685, 0.0884]], "relaxed_in": "r²SCAN", "before_relaxation": {"source": "a calculated one from the Open Quantum Materials Database", "space_group": "Cmc2_1", "cell": {"a": 9.781, "b": 8.171, "c": 7.705}, "sites": [["Ca", "4a", 0, 0.2264, 0], ["B", "4a", 0, 0.175, 0.3888], ["B", "8b", 0.1342, 0.3768, 0.5791], ["B", "8b", 0.2377, 0.2339, 0.3278], ["O", "4a", 0, 0.3331, 0.4919], ["O", "8b", 0.1177, 0.1626, 0.2795], ["O", "8b", 0.1411, 0.2969, 0.746], ["O", "8b", 0.247, 0.3359, 0.4676], ["F", "4a", 0, 0.0463, 0.5157], ["F", "8b", 0.1334, 0.449, 0.1014]]}}, "notes_on_the_results": {"notes": ["DFT reaches this structure both by itself and after a learned potential has taken the relaxation's first steps. No distortion of lower symmetry was looked for, except any that an order of spins or orbitals brings, so the crystal may be unstable against one.", "Through its 6 O and 3 F, Ca shares edges with 3 B, and corners with 9 B. Through its 3 O and 1 F, B1 shares an edge with 1 Ca, and corners with 1 Ca and 4 B (B–O–B 118 to 121°). Through its 3 O and 1 F, B2 shares corners with 3 Ca and 4 B (B–O–B 118 to 126°). Through its 3 O, B3 shares an edge with 1 Ca, and corners with 1 Ca and 3 B (B–O–B 121 to 126°).", "The relaxed crystal is itself among the listed phases, one from OQMD.", "No moments survive from a start with parallel spins.", "The band gap is direct, at Γ."]}, "run_times": {"relaxation_and_ground_state": ["The learned potential PET-MAD, first guess at the structure, which DFT may not use (32 atoms): 12 s on 4 vCPUs (AMD EPYC).", "r²SCAN single point, 2 runs (32 atoms, 32 k-points, spin-polarised): 26 to 30 s each on 4 vCPUs (AMD EPYC).", "r²SCAN single point (32 atoms, 128 k-points): 14 s on 16 vCPUs (AMD EPYC).", "r²SCAN relaxation, 2 runs (32 atoms): 12 s (3×3×3 k-mesh, 7 steps) and 15 s (32 k-points, 6 steps) on 16 vCPUs (AMD EPYC).", "r²SCAN single point with band energies (32 atoms, 32 k-points, bands at 58 k-points): 21 s on 16 vCPUs (AMD EPYC).", "r²SCAN single point with band energies (32 atoms, 32 k-points, bands at 4 k-points): 35 s on 4 vCPUs (AMD EPYC).", "Together these used 23 vCPU-minutes."]}}